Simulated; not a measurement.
{"formula": "Cs4CaMg3F12", "space_group": "R-3m", "property": "large polarons", "method": {"name": "r²SCAN, by Fröhlich's model and Feynman's solution of it, from the band masses, the Born charges and the vibrations at Γ", "program": "dft", "known_error": "In our tests on six simple semiconductors and halides, the electrons' coupling lay within 20% of the value that follows from measurements in five (listed by Devreese, arXiv:cond-mat/0004497) and was half of it in CuCl (whose measured phonon we took from memory), and holes, edges of d or f bands and compounds of Pb, Bi or Po weren't tested."}, "notes": ["Masses are in electron masses, at the polar phonons' energy from each band edge, and α is the Fröhlich coupling. The model leaves out short-range forces, which can trap a carrier whatever its α.", "Here k is in the reciprocal vectors of the cell that is given.", "The remaining notes are on the crystal's structure and ground state.", "The gap of a halide in r²SCAN is typically 25 to 35% too narrow, by our tests."], "caution": "Some of these results are doubtful; see the notes after them.", "structure": {"cell": {"a": 6.236, "c": 29.892}, "sites": [["Cs", "6c", 0, 0, 0.1313], ["Cs", "6c", 0, 0, 0.2835], ["Ca", "3a", 0, 0, 0], ["Mg", "3b", 0, 0, 0.5], ["Mg", "6c", 0, 0, 0.409], ["F", "18h", 0.1383, 0.8617, 0.4565], ["F", "18h", 0.1573, 0.8427, 0.6246]], "relaxed_in": "r²SCAN", "starting_structure": "a measured one from the Crystallography Open Database"}, "values": {"electron_frohlich_coupling": 4.0, "electron_polaron_binding_meV": 161, "electron_polaron_mass_m_e": 1.2, "hole_frohlich_coupling": 27.7, "hole_polaron_binding_meV": null, "hole_polaron_mass_m_e": null, "mean_longitudinal_polar_phonon_meV": 38}, "ground_state": {"method": "r²SCAN", "program": "dft", "energy_above_hull_meV_per_atom": 0, "magnetic_order": "none"}, "notes_on_the_results": {"notes": ["ε∞ is 2.22 and ε₀ is 6.70, and 1/ε∞ − 1/ε₀, as a mean over directions, is 0.301. The longitudinal polar modes that screen most lie between 16 and 64 meV. One mean stands for them only roughly.", "Electrons, at Γ: the conductivity mass is 0.46, and α uses ⟨√m⟩² = 0.46. Summed over the polar modes, α is 4.00, and with a mean phonon of 38 meV the length √(ħ/2mω) is 14.8 Å. The polaron is bound by 161 meV, and its mass is 1.2.", "Holes, at a point near k = (0.14, 0, 0): the conductivity mass is 20, and α uses ⟨√m⟩² = 22. Summed over the polar modes, α is 27.66, and with a mean phonon of 38 meV the length √(ħ/2mω) is 2.2 Å. The polaron is bound by 3190 meV, and its mass is 230000. The polaron's binding and mass count as no value, since so strongly coupled a carrier may well trap itself and hop, which a large polaron's model doesn't describe."]}, "run_times": {"this_property": ["r²SCAN DFPT Γ-point phonons, permittivity and Born charges with their ground state (20 atoms, 32 k-points, further k-points of its own for the field's response): 33 s on 16 vCPUs (AMD EPYC).", "r²SCAN single point with band energies, 2 runs (20 atoms, 32 k-points): 10 s (bands at 56 k-points) and 16 s (bands at 197 k-points) on 16 vCPUs (AMD EPYC).", "r²SCAN single point with band energies (20 atoms, 32 k-points, bands at 1 k-point): 9 s on 4 vCPUs (AMD EPYC).", "Together these used 16 vCPU-minutes."]}}